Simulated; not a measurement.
{"step": "Rh(C2H4)2(Cp)* + O* → Rh(C2H4)2* + cyclo[CH(O)CHCHCHCH]*", "abbreviations": {"Cp": "cyclopentadienyl, C5H5"}, "face": "Rh(211)", "about": "Part of a network of reactions for the thermal atomic layer deposition of Rh on itself. The slab was cut from the crystal at rev-vdW-DF2's lattice (a = 3.811 Å), and is 8.4 Å thick, with its lowest 50% of atoms held. It has (111) terraces three atoms wide, between (100) steps. In rev-vdW-DF2's tests of this slab with Cl, CO and an adatom, a finer k-mesh than the energies' moved an energy of adsorption by up to 0.02 eV (1.3%), a wider cell (where the site was the same) by 0.006 eV (0.4%), and more held layers by 0.03 eV (1.7%), where the percentages are of those energies' mean size. The clean slab has no moment in rev-vdW-DF2, but r²SCAN+rVV10 has a magnetic state that is 2 meV an atom lower, which isn't used.", "method": "Plane-wave PAW DFT in our DFT code. rev-vdW-DF2 made the structures and vibrations, from starts that learned potentials proposed, and r²SCAN+rVV10, optB88-vdW and RPBE are single points on those structures. optB88-vdW is close kin to rev-vdW-DF2, so their agreement shows little, and RPBE has no dispersion, so it binds large fragments too weakly. A star marks what is adsorbed. Each fragment is alone in its cell on a clean face, where a film that grows is crowded and rough. Energies are electronic, with no zero-point energy unless they say so. The slab is Rh120, with its lowest 60 atoms held, in a cell of 1.78 nm² by 25 Å, with a dipole correction. Its k-mesh is 2×2 shifted for structures and 2×2 shifted for energies, which are extrapolated from a Gaussian smearing of 0.2 eV. Each energy had a search for lower electronic states. rev-vdW-DF2's also tested for a magnet, and the other methods have spin only where it found one. Wavenumbers are with the slab held still, so by the reduced mass the stretch of a bond to one of its atoms is too low, by up to about half where that atom is much the lighter. Reactants and products are each at their lowest found, and apart, from runs that aren't among those timed here. For a metal complex that any cycle doses, a whole silane, H2, O2, O3 and N2O, that is only among the forms in which it lands from the gas. Atoms count as bonded within 1.22 times the sum of their covalent radii plus 0.1 Å, and hollows of different stacking aren't told apart.", "search": "The learned potential PET-MAD began 64 scans, and refined the lowest. Another learned potential climbed from 32 copies of the lowest tops. A second search began from a low pose of Rh(C2H4)2(Cp)* that DFT had relaxed. DFT tried 2 of the lowest paths, and a lower one may exist. Moves between sites and conformers are taken to be faster than the step. One calculator jumped between all these structures, which is the likely cause of any warning on its trajectory's energy.", "known_errors": ["Against 15 barriers of small molecules on Ru, Rh, Ir and NiAl, derived from measurements (three are those of functionals that match molecular beams, one of them RPBE), the mean absolute error was 0.41 eV (46% of the mean size) in rev-vdW-DF2, 0.50 (55%) in r²SCAN+rVV10, 0.35 (39%) in optB88-vdW and 0.16 (18%) in RPBE. On average rev-vdW-DF2 put the 7 from the gas 0.56 eV (77%) too low, the 5 splittings on the surface 0.29 eV (31%) too low and the 3 recombinations 0.28 eV (22%) too high. In rev-vdW-DF2, 29 differences between them of over 0.2 eV (0.87 on average) were 58% off, and 86% had the right sign. So rev-vdW-DF2 missed our pass mark (0.2 eV and 25%, with differences under 50% off and 85% right in sign). RPBE met it. Trends between faces are barely tested. No measured case had a halogen, a precursor or a large ligand, or was on Mo or a silicide.", "In all 26 whole reactions that were checked against tabulated enthalpies (of metal halides, carbonyls and RuO₄), all four methods put the way from the gaseous precursor to the film too far uphill, by a mean 1.6 to 1.9 eV a molecule (47% to 57% of the mean size). Their spread doesn't show this error, and how it's shared among the steps is unknown.", "A random 162 steps were searched again on PET-MAD alone, about three times as hard and from another seed. In rev-vdW-DF2 its top was over 0.1 eV lower (about 14% of a typical barrier) in 24, and that much higher in 11. Only 10 of the lower ones were converged saddles that lead to the products, and those were at most 0.5 eV lower.", "As a test of the program alone, VASP made r²SCAN+rVV10 single points on the same structures for 1099 steps of smaller fragments without spin. Its barriers differed from our DFT code's by a mean 0.004 eV (0.6% of their mean size), and by at most 0.03."], "outcome": "On the lowest proposed path DFT couldn't converge this step's saddle, so the barrier is only an estimate, which may be too high or too low. The top is no stationary point: DFT relaxed it with its reacting coordinates held where PET-MAD's path was highest, and with springs on any other bond within the adsorbate that was about to part. ", "reaction_energy_eV": {"rev-vdW-DF2": -0.73, "r²SCAN+rVV10": -0.77, "optB88-vdW": -0.73, "RPBE": -1.09, "range": "0.36 eV, 43% of their mean size (0.04 eV without RPBE)", "signs": "agree"}, "in_rev-vdW-DF2": {"apart": {"Rh(C2H4)2(Cp)*": "Rh to 5 Rh; C to 1 Rh (×5)", "O*": "O to 2 Rh", "Rh(C2H4)2*": "Rh to 5 Rh; C to 2 Rh; H to 1 Rh", "cyclo[CH(O)CHCHCHCH]*": "O to 1 Rh; C to 1 Rh (×4)"}, "at_the_top": {"bonds_to_the_slab_Å": {"Rh1–Rh(s)": [2.46, 2.66, 2.67], "C8–Rh(s)": [2.15, 2.36], "H10–Rh(s)": [1.9], "C14–Rh(s)": [2.17], "C16–Rh(s)": [2.15], "C18–Rh(s)": [2.15], "C20–Rh(s)": [2.18], "O24–Rh(s)": [2.0, 2.07, 2.07]}, "own_bonds_Å": {"Rh1–C2": 2.18, "Rh1–C5": 2.13, "C2–C5": 1.4, "C8–H10": 1.16, "Rh1–C11": 2.07, "C8–C11": 1.47, "C14–C16": 1.44, "C16–C18": 1.48, "C18–C20": 1.44, "C14–C22": 1.46, "C20–C22": 1.46}, "bader_charge_e": -0.74, "bader_charges_e": {"Rh1": 0.25, "C2": -0.1, "C5": -0.12, "C8": -0.2, "C11": -0.08, "C14": -0.09, "C16": -0.09, "C18": -0.08, "C20": -0.09, "C22": 0.11, "O24": -0.77}, "work_function_eV": {"clean": 5.14, "with_it": 4.41}, "d_band_centre_of_the_bonded_atoms_when_clean_eV": -1.75, "largest_move_of_a_slab_atom_Å": 0.11, "wavenumbers_cm-1": "315i 18 63 75 96 113 125 129 155 157 171 195 216 317 333 361 362 382 392 410 420 499 544 563 584 596 667 746 747 753 761 769 811 840 859 888 896 910 930 952 968 979 1016 1024 1037 1038 1110 1154 1168 1210 1233 1262 1286 1336 1344 1371 1389 1392 1475 2371 2871 2934 2942 3008 3020 3049 3081 3084 3096 3103 3103 3109"}}, "notes": ["Whatever has over nine atoms other than H is in a wider cell than the rest. Each energy is taken against its own cell's clean slab."], "doubts": ["Some of these results are doubtful; see the notes after them."], "notes_on_the_results": {"doubts": ["Rh(C2H4)2(Cp)* has a ring that lies on the slab, and holds its Rh by only one carbon, so it's well on the way to splitting.", "Rh(C2H4)2* has a pose 0.15 eV lower in rev-vdW-DF2 that counts as broken, though its Rh–C distance is only 2.75 Å, so its energy depends on where a bond is taken to end."]}, "run_times": ["a search for a fragment's poses with the learned potential PET-MAD (143 atoms): 2,230 s on 16 vCPUs (AMD EPYC).", "a search for a step's saddles with the learned potential PET-MAD, 2 runs (144 atoms): 7,458 to 8,309 s each on 16 vCPUs (AMD EPYC).", "rev-vdW-DF2 search for a saddle and its ends in our DFT code, with the learned potential PET-MAD choosing the steps, 3 runs (144 atoms): 1,870 to 10,074 s each on 16 vCPUs (AMD EPYC, Intel Xeon).", "rev-vdW-DF2 relaxation of a slab in our DFT code (120 atoms): 124 s on 16 vCPUs (AMD EPYC).", "rev-vdW-DF2 single point on a slab in our DFT code, with a search for lower electronic states, 3 runs (120 to 144 atoms): 351 to 678 s each on 16 vCPUs (AMD EPYC, Intel Xeon).", "r²SCAN+rVV10 single point on a slab in our DFT code, with a search for lower electronic states, 2 runs (120 to 144 atoms): 295 to 387 s each on 16 vCPUs (AMD EPYC, Intel Xeon).", "optB88-vdW single point on a slab in our DFT code, with a search for lower electronic states, 2 runs (120 to 144 atoms): 85 to 342 s each on 16 vCPUs (AMD EPYC, Intel Xeon).", "RPBE single point on a slab in our DFT code, with a search for lower electronic states, 2 runs (120 to 144 atoms): 112 to 174 s each on 16 vCPUs (AMD EPYC, Intel Xeon).", "searches for saddles and their ends with a learned potential, and not DFT (144 atoms): 28 s on one shared H100.", "rev-vdW-DF2 force constants of an adsorbate by finite differences in our DFT code, 4 runs (144 atoms): 2,432 to 2,891 s each on 16 vCPUs (AMD EPYC, Intel Xeon)."]}